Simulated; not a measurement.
{"formula": "K3CdZn2F9", "space_group": "P-3m1", "property": "band gap", "method": {"name": "HSE06, without phonons or spin–orbit coupling, but for the values that name the coupling", "program": "dft"}, "notes": ["HSE06's band edges were sought on its k-mesh, at points where the ground state's bands lie at or near their edges, and where its own levels pointed to a narrower gap. So a place that symmetry doesn't fix is usually taken from those bands, and is only rough.", "Coordinates of k are in the reciprocal axes of the conventional cell."], "values": {"band_gap_eV": 5.81, "gap_type": "indirect", "valence_top_at": "A", "conduction_bottom_at": "Γ", "least_direct_gap_eV": 6.22, "least_direct_gap_at": "near k = (0.06, 0, 0.12)", "band_gap_with_spin_orbit_eV": 5.81}, "structure": {"cell": {"a": 5.863, "c": 7.229}, "sites": [["K", "1a", 0, 0, 0], ["K", "2d", "1/3", "2/3", 0.3271], ["Cd", "1b", 0, 0, 0.5], ["Zn", "2d", "1/3", "2/3", 0.8439], ["F", "3e", 0.5, 0, 0], ["F", "6i", 0.1736, 0.8264, 0.6802]], "relaxed_in": "r²SCAN", "starting_structure": "a calculated one from the Alexandria database"}, "ground_state": {"method": "r²SCAN", "program": "dft", "energy_above_hull_meV_per_atom": 9, "band_gap_eV": 4.22, "magnetic_order": "none"}, "notes_on_the_results": {"notes": ["Spin–orbit coupling doesn't change the gap in r²SCAN on this structure, and so is taken not to change HSE06's."], "on_the_method": {"known_error": "In our tests on ten ionic halides to which it gave 4 to 6 eV, HSE06 was 1.1 to 2.6 eV narrower than the measured band gap."}}, "run_times": {"this_property": ["HSE06 single point with band energies (15 atoms, 36 k-points, bands at 3 k-points): 21 s on 16 vCPUs (Intel Xeon).", "r²SCAN+SOC single point with band energies (15 atoms, 4×4×4 k-mesh, with a search for the band edges over many further k-points): 20 s on 16 vCPUs (Intel Xeon).", "Together these used 11 vCPU-minutes.", "Of these, the runs added for a study of the band edges with spin–orbit coupling (methods run: r²SCAN+SOC) used 5.3 vCPU-minutes.", "A calculation may also rest on runs that weren't added for it."]}}